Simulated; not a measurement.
{"formula": "Pr2NCl3", "space_group": "Ibam", "property": "dielectric response", "method": {"name": "r²SCAN perturbation theory, at 0 K", "program": "our DFT code", "known_error": "In our tests against measurements, in r²SCAN, electronic permittivities of main-group and closed-shell compounds were typically 4% too high (65 crystals), but no tested crystal had 4f in the core without being an oxide."}, "notes": ["The indices and the reflectance, at normal incidence, hold well below the gap and above the vibrations, and the polarisability is by Clausius and Mossotti's relation. A single permittivity is a mean over directions, and the single index and the reflectance follow from the mean electronic permittivity. The principal indices are listed lowest first, and the birefringence is their spread.", "Tensors have x along a and y in the plane of a and b, and a Born tensor is that of the atom at its site's listed position, with a row for each direction of the field. An element's sites are numbered in the structure's order.", "The listed frequencies are harmonic, at Γ and transverse, with each degenerate set given once, and a negative one is imaginary. Stability away from Γ wasn't calculated.", "The remaining notes are on the crystal's structure and ground state.", "Pr is calculated as trivalent, with its 4f electrons held in the core, so their moment and levels are left out. Its PAW file is pslibrary's, regenerated with an added f projector that was set by agreement with VASP.", "The gap in r²SCAN is usually too narrow, but the 4f levels that are left out, above all Pr's and Tb's, can really lie inside a wide gap, and make the real one narrower still."], "values": {"static_permittivity": null, "electronic_permittivity": 4.15, "ionic_permittivity": null, "refractive_index": 2.04, "principal_refractive_indices": [1.995, 2.005, 2.108], "birefringence": 0.113, "reflectance_below_the_gap": 0.117, "electronic_polarisability_Å3_per_formula_unit": 17.8, "static_permittivity_tensor": null, "electronic_permittivity_tensor": [[4.02, 0, 0], [0, 3.98, 0], [0, 0, 4.45]], "born_charges_e": [{"site": "Pr", "mean": 3.79, "tensor": [[3.7, 0.45, 0], [0.46, 3.58, 0], [0, 0, 4.09]]}, {"site": "N", "mean": -3.38, "tensor": [[-2.76, 0, 0], [0, -2.89, 0], [0, 0, -4.5]]}, {"site": "Cl1", "mean": -1.33, "tensor": [[-2.05, 0, 0], [0, -0.72, 0], [0, 0, -1.21]]}, {"site": "Cl2", "mean": -1.43, "tensor": [[-1.29, 0.68, 0], [0.59, -1.78, 0], [0, 0, -1.23]]}], "infrared_active_frequencies_cm-1": [-34, 70, 109, 126, 129, 135, 150, 191, 207, 216, 423, 487, 516], "permittivity_that_each_adds": null, "other_optical_frequencies_cm-1": [59, 68, 75, 88, 89, 107, 107, 132, 147, 156, 160, 178, 181, 211, 225, 228, 288, 389, 410, 611], "highest_polar_longitudinal_frequency_cm-1": 566}, "structure": {"cell": {"a": 6.882, "b": 13.656, "c": 6.196}, "sites": [["Pr", "8j", 0.1769, 0.0933, 0], ["N", "4a", 0, 0, 0.25], ["Cl", "4b", 0.5, 0, 0.25], ["Cl", "8j", 0.1805, 0.7987, 0]], "relaxed_in": "r²SCAN", "starting_structure": "a calculated one from the Materials Project"}, "ground_state": {"method": "r²SCAN", "program": "our DFT code", "energy_above_hull_meV_per_atom": 0, "magnetic_order_without_4f_moments": "none"}, "notes_on_the_results": {"notes": ["The static permittivity is too unsure to count as a result. A vibration at Γ is imaginary, at 34i cm⁻¹, so in r²SCAN the crystal would distort, unless zero-point motion or heat holds it. The ions' response holds only at a minimum. Moving the atoms along the vibration at 34i cm⁻¹ would lower the space group to Iba2. From the electrons and the real vibrations alone, the static permittivity would be 9.94 along a, 9.31 along b and 8.72 along c, with a mean of 9.33. That leaves out a polar vibration that came out imaginary or at zero, so a real crystal's value may be far higher for a field along that vibration's dipole.", "The lowest optical vibration's kinetic energy is 83% Cl and 17% Pr, and the highest one's 98% N.", "By site, the lowest vibration's kinetic energy is 82% Cl2 and 17% Pr.", "The structure's symmetry forbids piezoelectricity."]}, "run_times": {"this_property": ["Our DFT code, r²SCAN DFPT Γ-point phonons, permittivity and Born charges with their ground state (12 atoms, 32 k-points, 64-point k-mesh for the field's response in a reduced basis, 240-point k-mesh for the sum of the electric susceptibility): 2.2 min on 16 vCPUs (AMD EPYC)."]}}